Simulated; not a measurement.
{"formula": "KNaB12H12", "space_group": "P1", "property": "effective masses", "method": {"name": "r²SCAN without spin–orbit coupling or phonons, as the bare bands' conductivity masses, averaged over each edge's carriers at 300 K", "program": "The DFT code and BoltzTraP2 26.3.1", "known_error": "We have no test on bands as narrow as its holes', whose masses depend strongly on the functional, and whose real carriers often hop as small polarons, while in our tests the electrons' masses of 12 semiconductors were 8% off HSE06's."}, "notes": ["A carrier's mass is the harmonic mean over directions.", "The distance to the next band is the least at one k-point, among the states within 0.1 eV of the edge.", "Coordinates of k are in the reciprocal axes of the conventional cell.", "The remaining notes are on the crystal's structure and ground state.", "The gap in r²SCAN is typically 20 to 30% too narrow, by our tests."], "caution": "The crystal's structure or ground state is in some doubt; see the notes after the results.", "values": {"electron_mass_mₑ": 0.56, "electron_masses_by_direction_mₑ": {"at 28° from [1−1−1]": 0.52, "at 8° from [1−11]": 0.55, "at 10° from [110]": 0.59}, "electron_density_of_states_mass_mₑ": 0.55, "effective_density_of_conduction_states_at_300_K_per_cm3": 1e+19, "conduction_bottom_at": "Γ", "distance_to_the_next_conduction_band_eV": 0.73, "hole_mass_mₑ": 11, "hole_masses_by_direction_mₑ": {"at 19° from a": 6.0, "at 17° from [1−10]": 14, "at 12° from the normal to the ab plane": 28}, "hole_density_of_states_mass_mₑ": 11, "effective_density_of_valence_states_at_300_K_per_cm3": 8.6e+20, "valence_top_at": "near k = (0.17, 0.22, −0.44)", "distance_to_the_next_valence_band_eV": 0.01}, "structure": {"cell": {"a": 7.023, "b": 7.057, "c": 11.754, "alpha": 88.26, "beta": 87.23, "gamma": 64.14}, "sites": [["K", "1a", 0.012, 0.0078, -0.0119], ["K", "1a", -0.1105, 0.8923, 0.4697], ["Na", "1a", 0.2668, 0.2159, 0.6867], ["Na", "1a", 0.5696, 0.5852, 0.1997], ["B", "1a", 0.0279, 0.4014, 0.2831], ["B", "1a", 0.0887, 0.1393, 0.2457], ["B", "1a", 0.1642, 0.2993, 0.1514], ["B", "1a", 0.1197, 0.1988, 0.3871], ["B", "1a", 0.2417, 0.4562, 0.2351], ["B", "1a", 0.2149, 0.3941, 0.3809], ["B", "1a", 0.4251, 0.7616, 0.6997], ["B", "1a", 0.3419, 0.0319, 0.1757], ["B", "1a", 0.4198, 0.6091, 0.8224], ["B", "1a", 0.3148, 0.9691, 0.3214], ["B", "1a", 0.4383, 0.2267, 0.1688], ["B", "1a", 0.4911, 0.8204, 0.8343], ["B", "1a", 0.528, 0.4846, 0.6893], ["B", "1a", 0.3913, 0.1273, 0.4045], ["B", "1a", 0.4676, 0.286, 0.3111], ["B", "1a", 0.6645, 0.6188, 0.6192], ["B", "1a", 0.6419, 0.8255, 0.7098], ["B", "1a", 0.5301, 0.0237, 0.2734], ["B", "1a", 0.6352, 0.5782, 0.9066], ["B", "1a", 0.6572, 0.3708, 0.8175], ["B", "1a", 0.7708, 0.7129, 0.8378], ["B", "1a", 0.807, 0.3775, 0.6927], ["B", "1a", 0.8774, 0.5892, 0.7048], ["B", "1a", 0.8735, 0.4362, 0.8263], ["H", "1a", -0.0458, 0.0867, 0.2231], ["H", "1a", 0.0836, 0.361, 0.0621], ["H", "1a", 0.0363, 0.3229, 0.8696], ["H", "1a", 0.0064, 0.1948, 0.4647], ["H", "1a", 0.2651, 0.8772, 0.6543], ["H", "1a", 0.2123, 0.6301, 0.2042], ["H", "1a", 0.2586, 0.6148, 0.8637], ["H", "1a", 0.1761, 0.5169, 0.4559], ["H", "1a", 0.3818, 0.9806, 0.8835], ["H", "1a", 0.445, 0.4058, 0.633], ["H", "1a", 0.388, 0.9042, 0.1017], ["H", "1a", 0.3409, 0.7971, 0.3534], ["H", "1a", 0.5509, 0.2367, 0.0913], ["H", "1a", 0.6745, 0.6324, 0.5178], ["H", "1a", 0.639, 0.9874, 0.6734], ["H", "1a", 0.4691, 0.0676, 0.4946], ["H", "1a", 0.6616, 0.2097, 0.855], ["H", "1a", 0.6283, 0.5607, 0.0081], ["H", "1a", 0.6027, 0.335, 0.3373], ["H", "1a", 0.7084, 0.8897, 0.268], ["H", "1a", 0.857, 0.7921, 0.8903], ["H", "1a", 0.9199, 0.218, 0.6447], ["H", "1a", 0.8519, 0.5382, 0.2908], ["H", "1a", 1.0393, 0.5847, 0.6642]], "relaxed_in": "r²SCAN", "starting_structure": "a calculated one from the Open Quantum Materials Database"}, "ground_state": {"method": "r²SCAN", "program": "dft", "energy_above_hull_meV_per_atom": 8, "magnetic_order": "none"}, "notes_on_the_results": {"notes": ["The remaining notes are on the crystal's structure and ground state.", "The crystal's relaxation moved far from the starting structure."]}, "run_times": {"this_property": ["r²SCAN single point with band energies, 6 runs (52 atoms, 18 k-points): from 12 s (bands at 1 k-point) to 1.7 min (bands at 320 k-points) on 16 vCPUs, summing to 5.2 min.", "BoltzTraP2, band interpolation and Boltzmann transport (52 atoms, 15 bands, 581 irreducible k-points): 11 s on 4 vCPUs (AMD EPYC).", "Together these used 83 vCPU-minutes."]}}